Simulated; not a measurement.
{"formula": "CsGdFeO3", "space_group": "P2_1/m", "property": "orbital make-up of the electronic states", "method": {"name": "r²SCAN+U (U = 2.5 eV on Fe), with Löwdin's projections of the states", "program": "our DFT code", "known_error": "In our tests on eleven compounds of Cr to Ni, VASP's U, which acts on other orbitals than our DFT code's, gave the d states 1 to 9 points more of the valence edge, in one made the lowest empty state another band's, and moved the d states' centre up by up to 0.4 eV and the anion's p down by up to 0.6 in the five where those were compared, while another choice of orbitals often changes a share by 10 to 60% of itself."}, "notes": ["Our DFT code projects the states on free atoms' orbitals, made orthogonal by Löwdin's method, and our own script averages over energy, so counts and shares are approximate.", "A shell's centre is the mean energy of the middle 80% of its filled states, over all its element's atoms, and its marks are the means around their 10% and 90% points. Its count includes its share of the bonds, so a formally empty shell has one too.", "What a shell has below the lowest energy that is counted, as in the 2s bands of N, O and F, is left out, so its count can be short.", "r²SCAN puts Gd's filled 4f states about 3 eV too high, and its empty ones too low.", "Energies are from the valence-band top, and states are counted down to −12 eV, or −17 for Cs 5p. A shell may have gaps between its marks, so its centre is a mean and needn't be a level. Weight in a distant band can pull a mark far out, and the centre too.", "The U lowers the filled states of the shell that it acts on and raises the empty ones, so these figures depend on its size.", "The shares of the highest filled and the lowest empty state are means over any states that are degenerate with them. Those within 0.3 eV can differ, since a flatter band nearby can outweigh that state.", "The rest of the states lies in shells that aren't named, such as most elements' outer s, or in no orbital, as between the atoms. At the lowest empty state it is so large that the named shells are a poor description. Most metals' empty p shells aren't projected on, so their neighbours' counts and shares take in part of that weight.", "The empty d shell of Cs isn't projected on, so the other atoms' shares take in part of that weight.", "The d shell of Gd is wide enough to take in part of the neighbours' states, so its weight in the filled states can be too high.", "These states are calculated without spin–orbit coupling, which would split Cs 5p and Gd 4f.", "The remaining notes are on the crystal's structure and ground state.", "In our tests on oxides, the gap in r²SCAN with a U missed measured ones by 0.5 eV on average, and was about as often too wide as too narrow.", "r²SCAN+U can choose the wrong magnetic order, or give one to a crystal that really has none.", "With a U, an order of the d orbitals can distort a crystal far more than it really does."], "caution": "The crystal's structure or ground state is in some doubt; see the notes after the results.", "structure": {"cell": {"a": 3.614, "b": 9.332, "c": 6.95, "beta": 104.91}, "sites": [["Cs", "2e", 0.2598, 0.25, 0.5253], ["Gd", "2a", 0, 0, 0], ["Fe", "2e", 0.5353, 0.25, 0.0627], ["O", "2e", 0.949, 0.25, 0.9158], ["O", "4f", 0.4036, 0.5643, 0.7996]], "relaxed_in": "r²SCAN+U (U = 2.5 eV on Fe)", "starting_structure": "a calculated one from the Open Quantum Materials Database"}, "values": {"filled_shells": {"Cs 5p": {"electrons_per_atom": 5.9, "centre_eV": -8.98, "lower_mark_eV": -9.7, "upper_mark_eV": -8.3}, "Gd 5d": {"electrons_per_atom": 1.3, "centre_eV": -3.77, "lower_mark_eV": -5.7, "upper_mark_eV": -2.1}, "Gd 4f": {"electrons_per_atom": 7.1, "centre_eV": -3.7, "lower_mark_eV": -4.0, "upper_mark_eV": -3.0}, "Fe 3d": {"electrons_per_atom": 6.2, "centre_eV": -4.05, "lower_mark_eV": -5.9, "upper_mark_eV": -0.6}, "O 2p": {"electrons_per_atom": 5.1, "centre_eV": -3.26, "lower_mark_eV": -5.2, "upper_mark_eV": -1.6}}, "shares_within_0.3_eV_of_the_valence_band_top_percent": {"Fe 3d": 68, "O 2p": 25, "Gd 5d": 3, "Gd 4f": 2, "the rest": 2}, "shares_within_0.3_eV_of_the_conduction_band_bottom_percent": {"Fe 3d": 64, "Gd 5d": 17, "O 2p": 6, "Gd 4f": 3, "the rest": 10}, "shares_of_the_highest_filled_state_percent": {"Fe 3d": 65, "O 2p": 30, "Gd 4f": 3, "the rest": 1}, "shares_of_the_lowest_empty_state_percent": {"Fe 3d": 29, "O 2p": 3, "Gd 5d": 2, "the rest": 65}}, "ground_state": {"method": "r²SCAN+U", "program": "our DFT code", "energy_above_hull_meV_per_atom": 163, "magnetic_order": "antiferromagnetic", "kind_of_order_is_decided_in_this_method": false}, "notes_on_the_results": {"notes": ["The highest energy at which Cs 5p holds most of the states is −8.04 eV, and the next band begins 1.85 eV above that.", "The remaining notes are on the crystal's structure and ground state.", "The crystal's structure is within 0.1 Å of space group Cmcm.", "The crystal's relaxation began in space group Cmcm with 12 atoms in the primitive cell, and didn't keep that symmetry.", "Started from a learned potential's guess instead, DFT relaxes the crystal into another form, with space group Cmcm and 19.03 Å³ per atom, which is 55 meV per atom lower, and which the energy above the hull doesn't count.", "In rougher runs, whose k-points may differ, another magnetic order lies only 2.8 meV per Gd or Fe atom above the one that is given, and has a gap in r²SCAN+U that is about 0.9 eV narrower.", "The electrons with a U may settle in several states, and this is the lowest that a search found in this cell."]}, "run_times": {"this_property": ["Our DFT code, r²SCAN+U single point with density of states (24 atoms, 48 k-points, 432-point k-mesh for the density of states, spin-polarised): 2.9 min on 16 vCPUs (Intel Xeon)."]}}